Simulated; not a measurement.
{"material": "amorphous SiO₂/largely crystalline HfO₂ with an oxide layer of 50% Ag and 50% Mg", "family": "dipole layers between amorphous silica and largely crystalline hafnia", "design": {"dopant": "Mg", "codopant": "Ag", "share": 50}, "added_cations_1e14_per_cm2": {"Ag": 3.63, "Mg": 3.63}, "method": "Learned potentials made this structure. NEP89 quenched the two films, and PET-MAD relaxed them, and then, with every mass set to 25 u, melted the middle of the stack at 5000 K, held it at 3200 K for 4.5 ps, cooled it to 1400 K in 9 ps and then to 100 K, and relaxed it. r²SCAN at 500 eV (PAW, Γ point, dipole correction) then relaxed it for up to 12 steps, towards 0.12 eV/Å. Atoms tagged 0 stayed where the potentials put them, and those tagged 2 moved as one body. The undoped stacks' and crystalline oxides' values were calculated beforehand in the DFT code, with the same PAW files. A threshold shift is the vacuum step of a blank, which is the same stack with a layer of HfO₂, less this stack's.", "check_against_measurements": "This method missed its check: for six elements, differences between mean shifts were 0.32 V off, where 0.25 was allowed and predicting no change gives 0.44. That supports a large change's direction, and not its size. The other quantities are unchecked. No measured shift was compared for Ag.", "limits": "There is no silicon channel, gate metal or fixed charge, and the layer was put at the interface by hand. The potentials have no explicit long-range electrostatics. PET-MAD's energies favour large dipoles more than r²SCAN's do, so it probably exaggerates differences between layers. The slab's free faces can set its gap. The melt's height is fixed by an assumed volume for each oxide, which the added thickness mostly repeats.", "note": "This is one small glass. Its step scatters from glass to glass by 0.6 to 1.2 V, depending on the layer, so only the mean of many is a prediction. A state's shares are as the DFT code divides it among the atoms, and another division would give other shares.", "zero_of_the_shifts": "The blank only adds HfO₂ to HfO₂, which should shift nothing, yet its vacuum step lies 0.26 ± 0.05 V from that of the stack with no layer, for an unknown cause. So the zero of these shifts is unsure by about that much, and those from the blank were mostly more negative than the measured ones.", "threshold_shift_of_all_cells_V": {"mean": -0.776, "standard_error": 0.081, "cells": 123, "mean_from_the_stack_with_no_layer": -0.506}, "r2SCAN": {"vacuum_step_hafnia_less_silica_eV": -0.54, "slab_gap_eV": 2.387, "highest_filled_state_shares": {"O": 0.36, "Si": 0.01, "Hf": 0.01, "Ag": 0.62, "Mg": 0.0}, "lowest_empty_state_shares": {"O": 0.4, "Si": 0.05, "Hf": 0.01, "Ag": 0.52, "Mg": 0.02}, "threshold_shift_V": -1.162, "largest_force_left_eV_per_angstrom": 0.186, "dopants": {"Ag": {"effective_coordination_number": 2.5, "oxygen_bond_angstrom": 2.229, "share_of_its_oxygens_on_Si": 0.75, "share_of_its_oxygens_on_Hf": 0.25}, "Mg": {"effective_coordination_number": 3.91, "oxygen_bond_angstrom": 2.021, "share_of_its_oxygens_on_Si": 0.64, "share_of_its_oxygens_on_Hf": 0.57}}, "Si_O_Si_bridges": 43, "oxygens_on_one_Si": 10, "O_O_bonds": 0}, "structure_from_the_learned_potentials": {"cell_angstrom": [10.5, 10.5, 28.0], "elements": "O O O O O Si Si Si Si O Si Si O O O O O O O O Si Si O O Si Si O O O O Si O O Si Si O O Si O O Si Si Si Si O Si O O O O O O Si Si O O O Si O O O O O Si O O O O O Si O O Hf O Hf Hf Hf Hf O O O O O O O O O O O Hf O O O O O O O O O O O O O O Hf Hf Hf O O O O O Hf Hf Hf O O O O O Hf Hf Hf Hf Hf Hf O Hf O Hf Hf O O O O O Hf Hf O O Hf O O O O Ag Ag Mg O O Ag Mg O O O Mg Mg Ag", "tags": "01101001111001001110010101100011110000111111101110000111000000000011100122111121112121122122212112121221121221212121121212212222112211112122211211111111111111", "positions_angstrom": [[1.5, 6.109, 8.476], [0.358, 1.558, 11.487], [9.959, 9.615, 11.626], [9.453, 1.032, 5.149], [0.355, 7.472, 12.72], [4.208, 8.184, 6.154], [9.647, 2.476, 5.944], [4.952, 8.87, 14.554], [0.507, 8.41, 11.414], [4.464, 9.985, 10.988], [7.834, 4.758, 9.373], [3.072, 6.487, 8.343], [7.533, 4.379, 7.846], [9.833, 9.326, 14.532], [8.498, 3.562, 5.531], [2.8, 2.696, 7.468], [2.32, 1.558, 9.807], [0.682, 7.076, 15.268], [3.727, 9.05, 13.412], [9.347, 2.106, 7.507], [7.524, 4.675, 6.259], [10.14, 7.749, 14.19], [7.769, 8.031, 7.588], [2.205, 3.273, 11.966], [6.704, 9.218, 7.618], [10.459, 6.613, 8.807], [6.472, 8.659, 14.125], [3.265, 4.152, 5.384], [8.193, 6.123, 5.875], [9.105, 8.671, 5.348], [1.945, 1.826, 11.37], [6.611, 5.039, 13.667], [9.258, 0.551, 9.616], [7.22, 2.203, 11.165], [9.963, 10.041, 5.661], [0.976, 9.902, 5.141], [5.645, 8.907, 6.433], [2.952, 1.328, 8.333], [6.396, 1.162, 10.238], [4.778, 4.813, 11.76], [5.269, 6.092, 10.805], [3.267, 9.75, 12.02], [9.612, 0.616, 11.172], [5.513, 4.014, 13.053], [9.309, 5.55, 9.31], [2.338, 2.895, 5.912], [8.363, 1.302, 11.919], [3.86, 6.459, 9.848], [6.548, 5.608, 9.868], [3.351, 7.867, 7.507], [0.69, 3.065, 5.78], [9.98, 10.101, 7.283], [4.397, 5.188, 6.022], [5.335, 0.049, 9.756], [5.976, 9.231, 9.066], [4.586, 3.298, 14.155], [5.934, 4.643, 5.819], [2.359, 10.478, 5.756], [3.961, 5.355, 7.59], [3.424, 9.337, 5.334], [2.252, 0.192, 7.388], [2.692, 1.472, 5.162], [4.458, 0.77, 8.597], [8.807, 7.499, 6.481], [10.143, 7.243, 7.344], [4.354, 6.725, 5.407], [0.147, 7.649, 10.036], [8.668, 7.079, 14.273], [7.923, 3.395, 10.275], [9.003, 0.622, 8.064], [7.481, 0.161, 7.635], [2.057, 8.901, 11.339], [3.871, 5.073, 22.43], [5.021, 3.322, 22.855], [8.114, 8.575, 18.705], [5.485, 3.409, 17.599], [0.2, 6.758, 17.443], [0.224, 10.303, 17.598], [10.271, 3.332, 22.859], [1.473, 10.308, 19.189], [4.021, 3.341, 19.005], [1.487, 1.52, 17.16], [2.579, 3.33, 22.806], [6.932, 8.739, 17.014], [5.341, 5.074, 21.041], [9.23, 6.834, 18.938], [9.586, 8.578, 17.148], [5.34, 8.575, 21.038], [10.267, 10.331, 22.854], [5.448, 10.441, 17.478], [7.825, 10.33, 22.804], [7.867, 8.579, 20.847], [5.342, 1.577, 21.036], [4.847, 10.305, 15.372], [2.576, 10.327, 22.801], [9.272, 10.276, 19.041], [1.455, 3.309, 19.132], [2.62, 1.582, 20.846], [4.258, 5.065, 17.155], [2.618, 8.581, 20.842], [10.233, 3.167, 15.286], [5.018, 10.326, 22.851], [5.016, 6.824, 22.854], [6.745, 5.078, 17.199], [5.368, 6.777, 17.459], [1.206, 10.332, 21.328], [2.817, 1.674, 18.678], [7.869, 5.078, 20.849], [10.267, 6.828, 22.855], [3.959, 6.763, 18.954], [7.824, 6.832, 22.804], [9.5, 1.388, 17.169], [6.46, 3.326, 21.329], [8.133, 1.544, 18.707], [1.209, 3.332, 21.33], [3.98, 0.017, 18.904], [6.681, 6.89, 19.091], [7.871, 1.581, 20.848], [6.725, 10.313, 19.144], [7.828, 3.329, 22.806], [2.818, 5.048, 18.702], [3.869, 8.575, 22.427], [9.119, 8.579, 22.432], [8.134, 5.092, 18.682], [6.455, 6.826, 21.33], [9.122, 5.078, 22.433], [2.575, 6.831, 22.797], [3.874, 1.576, 22.43], [1.444, 6.857, 19.119], [0.152, 3.313, 17.287], [6.457, 10.327, 21.329], [0.09, 8.581, 21.042], [4.23, 1.797, 16.983], [6.729, 3.36, 19.203], [4.508, 8.628, 17.544], [6.291, 2.764, 12.318], [9.123, 1.581, 22.433], [2.941, 8.618, 18.789], [0.092, 1.584, 21.042], [2.62, 5.076, 20.844], [1.204, 6.83, 21.326], [9.499, 5.144, 17.109], [6.722, 1.661, 17.242], [0.09, 5.08, 21.04], [5.762, 7.258, 11.729], [2.324, 5.215, 11.096], [8.449, 4.299, 14.638], [6.91, 6.933, 13.258], [4.415, 7.527, 15.342], [1.745, 8.648, 17.123], [1.036, 3.443, 13.716], [4.196, 1.656, 15.003], [9.226, 3.31, 18.794], [1.491, 5.047, 17.187], [2.694, 0.742, 12.372], [8.048, 8.721, 15.373], [2.485, 7.762, 15.499], [10.018, 1.02, 14.653]]}, "structure_after_r2SCAN": {"cell_angstrom": [10.5, 10.5, 28.0], "elements": "O O O O O Si Si Si Si O Si Si O O O O O O O O Si Si O O Si Si O O O O Si O O Si Si O O Si O O Si Si Si Si O Si O O O O O O Si Si O O O Si O O O O O Si O O O O O Si O O Hf O Hf Hf Hf Hf O O O O O O O O O O O Hf O O O O O O O O O O O O O O Hf Hf Hf O O O O O Hf Hf Hf O O O O O Hf Hf Hf Hf Hf Hf O Hf O Hf Hf O O O O O Hf Hf O O Hf O O O O Ag Ag Mg O O Ag Mg O O O Mg Mg Ag", "tags": "01101001111001001110010101100011110000111111101110000111000000000011100122111121112121122122212112121221121221212121121212212222112211112122211211111111111111", "positions_angstrom": [[1.5, 6.109, 8.476], [0.372, 1.527, 11.529], [9.744, 9.649, 11.495], [9.453, 1.032, 5.149], [0.472, 7.714, 12.597], [4.208, 8.184, 6.154], [9.647, 2.476, 5.944], [4.83, 9.089, 14.246], [0.457, 8.62, 11.256], [4.447, 10.129, 10.975], [7.814, 4.821, 9.364], [3.072, 6.487, 8.343], [7.533, 4.379, 7.846], [9.824, 9.686, 14.275], [8.498, 3.562, 5.531], [2.8, 2.696, 7.468], [2.279, 1.585, 9.777], [0.582, 7.424, 15.094], [3.484, 9.17, 13.217], [9.347, 2.106, 7.507], [7.524, 4.675, 6.259], [10.1, 8.102, 13.987], [7.769, 8.031, 7.588], [2.02, 3.571, 11.631], [6.704, 9.218, 7.618], [10.479, 6.627, 8.798], [6.35, 8.948, 13.796], [3.265, 4.152, 5.384], [8.193, 6.123, 5.875], [9.105, 8.671, 5.348], [1.886, 2.04, 11.286], [6.638, 5.275, 13.406], [9.24, 0.701, 9.611], [7.175, 2.306, 11.152], [9.963, 10.041, 5.661], [0.976, 9.902, 5.141], [5.645, 8.907, 6.433], [2.952, 1.328, 8.333], [6.418, 1.223, 10.216], [4.662, 4.975, 11.733], [5.206, 6.193, 10.718], [3.156, 10.035, 11.895], [9.549, 0.71, 11.173], [5.499, 4.218, 12.972], [9.287, 5.614, 9.322], [2.338, 2.895, 5.912], [8.333, 1.444, 11.937], [3.811, 6.513, 9.824], [6.498, 5.644, 9.831], [3.351, 7.867, 7.507], [0.69, 3.065, 5.78], [9.98, 10.101, 7.283], [4.397, 5.188, 6.022], [5.364, 0.096, 9.746], [5.989, 9.259, 9.077], [4.618, 3.613, 14.179], [5.934, 4.643, 5.819], [2.359, 10.478, 5.756], [3.961, 5.355, 7.59], [3.424, 9.337, 5.334], [2.252, 0.192, 7.388], [2.692, 1.472, 5.162], [4.458, 0.77, 8.597], [8.807, 7.499, 6.481], [10.143, 7.243, 7.344], [4.354, 6.725, 5.407], [0.173, 7.742, 9.947], [8.618, 7.46, 13.993], [7.915, 3.481, 10.288], [9.003, 0.622, 8.064], [7.481, 0.161, 7.635], [1.891, 9.371, 11.122], [3.368, 5.463, 22.042], [4.518, 3.712, 22.466], [7.639, 8.934, 18.344], [4.992, 3.762, 17.097], [-0.25, 7.093, 17.095], [-0.249, 10.692, 17.231], [9.768, 3.722, 22.47], [0.986, 10.718, 18.838], [3.55, 3.69, 18.536], [1.008, 1.881, 16.821], [2.076, 3.72, 22.417], [6.438, 9.064, 16.656], [4.839, 5.464, 20.652], [8.75, 7.197, 18.558], [9.095, 8.932, 16.752], [4.838, 8.965, 20.65], [9.765, 10.721, 22.465], [4.979, 10.763, 17.107], [7.323, 10.719, 22.416], [7.365, 8.969, 20.458], [4.84, 1.967, 20.647], [4.646, 10.57, 14.957], [2.074, 10.717, 22.413], [8.778, 10.655, 18.641], [0.989, 3.664, 18.765], [2.118, 1.972, 20.458], [3.775, 5.461, 16.761], [2.116, 8.971, 20.453], [10.146, 3.524, 14.965], [4.516, 10.716, 22.463], [4.513, 7.214, 22.465], [6.265, 5.465, 16.794], [4.918, 7.152, 17.074], [0.704, 10.722, 20.94], [2.364, 2.012, 18.3], [7.367, 5.468, 20.461], [9.764, 7.218, 22.466], [3.491, 7.18, 18.562], [7.322, 7.222, 22.416], [9.009, 1.803, 16.777], [5.957, 3.716, 20.94], [7.63, 1.931, 18.307], [0.707, 3.722, 20.942], [3.53, 0.347, 18.555], [6.206, 7.275, 18.722], [7.368, 1.971, 20.459], [6.237, 10.676, 18.756], [7.326, 3.719, 22.417], [2.393, 5.43, 18.334], [3.366, 8.965, 22.039], [8.617, 8.969, 22.044], [7.631, 5.457, 18.292], [5.953, 7.216, 20.941], [8.62, 5.468, 22.045], [2.072, 7.221, 22.409], [3.372, 1.965, 22.041], [0.97, 7.28, 18.734], [-0.281, 3.678, 17.02], [5.955, 10.717, 20.94], [-0.412, 8.971, 20.654], [3.739, 2.047, 16.562], [6.212, 3.739, 18.761], [3.843, 8.994, 16.969], [6.17, 2.899, 12.234], [8.62, 1.971, 22.045], [2.433, 9.026, 18.424], [-0.41, 1.974, 20.654], [2.117, 5.466, 20.456], [0.702, 7.22, 20.937], [9.035, 5.489, 16.742], [6.229, 1.993, 16.836], [-0.412, 5.47, 20.652], [5.681, 7.419, 11.564], [2.364, 5.819, 11.945], [8.408, 4.525, 14.281], [6.885, 7.194, 13.034], [4.33, 7.717, 15.0], [1.247, 9.191, 16.79], [0.893, 3.819, 13.387], [3.92, 1.871, 14.57], [8.731, 3.685, 18.462], [1.019, 5.404, 16.895], [2.783, 1.088, 12.346], [7.852, 9.058, 15.11], [2.376, 8.31, 15.38], [9.977, 1.363, 14.376]]}, "run_times": ["melt and quench of 2 cells with the learned potential PET-MAD, 64 runs (158 atoms): 2,712 to 5,168 s each on 4 vCPUs (AMD EPYC, Intel Xeon).", "r²SCAN relaxation, 124 runs (158 atoms): 103 to 993 s each on 16 vCPUs (AMD EPYC, Intel Xeon).", "HSE06 single point, 3 runs (158 atoms): 887 to 1,082 s each on 16 vCPUs (Intel Xeon)."]}